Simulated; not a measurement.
{"formula": "Ti3NbV8", "space_group": "R3m", "property": "orbital make-up of the electronic states", "method": {"name": "r²SCAN, with Löwdin's projections of the states", "program": "our DFT code", "known_error": "In our tests on 61 crystals, our DFT code and VASP agreed within 0.05 eV on a centre and 1 point on a share nine times in ten, but another choice of orbitals often changes a share by 10 to 60% of itself, and typically moves a centre by 0.1 eV, or by 0.3 for an early metal's d and 0.7 for a metal's p."}, "notes": ["Our DFT code projects the states on free atoms' orbitals, made orthogonal by Löwdin's method, and our own script averages over energy, so counts and shares are approximate.", "A shell's centre is the mean energy of the middle 80% of its filled states, over all its element's atoms, and its marks are the means around their 10% and 90% points. Its count includes its share of the bonds, so a formally empty shell has one too.", "Energies are from the Fermi level, and states are counted down to −17 eV. A shell may have gaps between its marks, so its centre is a mean and needn't be a level. Weight in a distant band can pull a mark far out, and the centre too.", "Densities of states are of both spins, and are converged to about 5%, except beside narrow peaks and in dips. Those at the Fermi level are averaged over about 0.1 eV, so beside a steep edge they take in its tail.", "The rest of the states lies in shells that aren't named, such as most elements' outer s, or in no orbital, as between the atoms. Most metals' empty p shells aren't projected on, so their neighbours' counts and shares take in part of that weight.", "The remaining notes are on the crystal's structure and ground state.", "r²SCAN can give a metal moments that are too large, or that the real one lacks, and can choose the wrong order."], "values": {"filled_shells": {"Ti 3d": {"electrons_per_atom": 2.8, "centre_eV": -0.93, "lower_mark_eV": -2.6, "upper_mark_eV": -0.1}, "Nb 4d": {"electrons_per_atom": 4.4, "centre_eV": -1.35, "lower_mark_eV": -2.9, "upper_mark_eV": -0.3}, "V 3d": {"electrons_per_atom": 4.0, "centre_eV": -1.14, "lower_mark_eV": -2.7, "upper_mark_eV": -0.2}}, "states_at_the_fermi_level_per_eV_per_atom": 1.74, "mean_states_per_eV_per_atom_in_ranges_from_the_fermi_level": {"−1.5 to 0 eV": 1.86, "−0.3 to 0 eV": 2.21, "0 to 0.3 eV": 1.27, "0 to 1.5 eV": 0.8}, "shares_at_the_fermi_level_percent": {"V 3d": 57, "Ti 3d": 25, "Nb 4d": 4, "the rest": 14}, "states_at_the_fermi_level_per_eV_per_atom_of_its_element": {"Ti 3d": 1.75, "Nb 4d": 0.8, "V 3d": 1.47}}, "structure": {"cell": {"a": 4.981, "c": 25.063}, "sites": [["Ti", "3a", 0, 0, 0], ["Ti", "3a", 0, 0, 0.1255], ["Ti", "3a", 0, 0, 0.5009], ["Nb", "3a", 0, 0, 0.6256], ["V", "3a", 0, 0, 0.3138], ["V", "3a", 0, 0, 0.813], ["V", "9b", 0.1677, 0.8323, 0.396], ["V", "9b", 0.1654, 0.8346, 0.8973]], "relaxed_in": "r²SCAN", "starting_structure": "a calculated one from the Alexandria database"}, "ground_state": {"method": "r²SCAN", "program": "our DFT code", "energy_above_hull_meV_per_atom": 90, "magnetic_order": "ferrimagnetic"}, "notes_on_the_results": {"notes": ["Within 1.5 eV of the Fermi level the density of states, per eV and atom and averaged over about 0.1 eV, is highest (2.63) at −0.45 eV. It stays above half of that from −1.18 to +0.13 eV. Within 1.5 eV of the Fermi level it is lowest (0.32) at +0.60 eV."]}, "run_times": {"this_property": ["Our DFT code, r²SCAN single point with density of states (12 atoms, 8×8×8 k-mesh, 16×16×16 k-mesh for the density of states, spin-polarised): 2.4 min on 16 vCPUs (AMD EPYC)."]}}